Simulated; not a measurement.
{"formula": "ZnFe2O4", "space_group": "Fd-3m", "property": "relaxed structure and ground state", "method": {"name": "PBE+U (U = 3.5 eV on Fe)", "program": "dft", "in_general": "The crystal is relaxed with density functional theory in a plane-wave PAW code, using PBE+U, with spin. That is PBE, a GGA functional, with Dudarev's U of 2.4 eV on V, 2.8 eV on Cr, 3.9 eV on Mn, 3.5 eV on Fe, 3.32 eV on Co, 6.2 eV on Ni, 4.38 eV on Mo and 6.2 eV on W. DFT starts from a learned potential's guess (PET-MAD or PET-OMat) where that lies near the starting structure, and from the starting structure too where the guess goes far. A few collinear magnetic orders are tried wherever a moment survives, and the relaxation keeps the starting symmetry unless such an order, or an order of the orbitals, lowers it. All this is at 0 K, for perfectly ordered crystals, without zero-point energy, spin–orbit coupling or long-range dispersion forces. Each U acts on the metal's d orbitals, made orthogonal to its neighbours' orbitals. The values are those that Wang et al. use (2021, Sci. Rep. 11, 15496), but we refitted V's, Cr's and Fe's to measured enthalpies, since theirs act on other orbitals and are too strong on these. With a U the d electrons can settle in several states, so the DFT code searches for the lowest within the cell. Where its orbitals have less symmetry than the crystal, the atoms are free to follow.", "caveats": ["The reference energies of O₂, F₂, Cl₂ and each metal with a U, and most values of U, were fitted to measured formation enthalpies, which may have included this crystal's."]}, "structure": {"origin_choice": 2, "cell": {"a": 8.548}, "sites": [["Zn", "8a", 0.125, 0.125, 0.125], ["Fe", "16d", 0.5, 0.5, 0.5], ["O", "32e", 0.2604, 0.2604, 0.2604]], "relaxed_in": "PBE+U (U = 3.5 eV on Fe)", "starting_structure": "a measured one from the Crystallography Open Database", "before_relaxation": {"space_group": "Fd-3m", "origin_choice": 2, "cell": {"a": 8.441}, "sites": [["Zn", "8a", 0.125, 0.125, 0.125], ["Fe", "16d", 0.5, 0.5, 0.5], ["O", "32e", 0.2605, 0.2605, 0.2605]]}}, "values": {"volume_Å3_per_atom": 11.15, "density_g_per_cm3": 5.13, "formation_energy_eV_per_atom": -1.656, "band_gap_eV": 1.74, "least_direct_gap_eV": 1.74, "magnetic_order": "antiferromagnetic", "net_spin_moment_μB_per_formula_unit": 0.0, "largest_atomic_spin_moment_μB": 3.92}, "measured": ["Measured at an unlisted temperature: a = 8.441 Å (Levy et al., Physics and Chemistry of Minerals, 2000; COD 9006893). The relaxed volume is 3.9% larger. In the measured cell, the relaxed fractional coordinates put every atom within 0.01 Å of its measured place."], "notes_on_the_results": {"notes": ["Relaxed ZnFe₂O₄: space group Fd-3m, 14 atoms in the primitive cell, 11.15 Å³ per atom, 5.13 g/cm³", "Neighbours: Zn has 4 O at 2.00 Å [ZnO₄ tetrahedron]. Fe has 6 O at 2.05 Å [FeO₆ octahedron, angles 85 to 95°]. O has 1 Zn at 2.00 Å and 3 Fe at 2.05 Å. The shortest Fe–Fe distance is 3.02 Å, Zn–Fe 3.54 Å and Zn–Zn 3.70 Å.", "Formation energy: −1.656 eV per atom, from hcp Zn (space group P6_3/mmc), Fe's fitted energy and O₂'s fitted energy.", "Magnetism: antiferromagnetic, with no net moment. Spins are opposed in 2/3 of the Fe–Fe pairs at 3.02 Å. The spins form (210) layers 1.0 Å apart, two up and two down. The moments within atomic spheres, whose radii are about 0.4 of each atom's shortest bond and so grow with it, are Fe ±3.92, O ±0.09 μB.", "This is the lowest state found from six collinear starts. On the structure relaxed from parallel spins, rougher runs with fewer k-points give the states these energies in meV per Fe, by the share of Fe–Fe pairs that are opposed: this order (2/3 at 3.03 Å and 1/3 at 5.24 Å), −37; 1/3 at 3.03 Å and 2/3 at 5.24 Å, −28; 2/3 at 3.03 Å and 2/3 at 5.24 Å, −26; half at 3.03 Å and half at 5.24 Å, −19.3; parallel, 0. With each relaxed and with the full k-points, this state lies 38 meV per Fe below parallel spins. The list leaves out the state without moments, which lies at +1994.", "This order strains the crystal by up to 0.3%, which is averaged out in the structure above.", "Occupations of the d shells' natural orbitals, out of 1 for each spin, with U = 3.5 eV on Fe: Fe, majority 1.00 × 3, 0.99 × 2 and minority 0.30, 0.29, 0.09 × 2, 0.08.", "Band gap (PBE+U): 1.74 eV, direct. That is in the zone of the magnetic cell, which is twice as large as the crystal's primitive cell and folds its bands."]}, "run_times": {"this_calculation": ["PBE+U single point, 14 runs: from 4 s (14 atoms, 4×4×4 k-mesh, light settings) to 2.9 min (28 atoms, 108 k-points, spin-polarised) on 4 vCPUs (Intel Xeon), summing to 6.1 min.", "PBE+U relaxation, 4 runs (14 atoms, spin-polarised): from 31 s (5×5×5 k-mesh, 5 steps) to 1.9 min (4×4×4 k-mesh, 8 steps) on 4 vCPUs (Intel Xeon), summing to 4.5 min.", "PBE+U relaxation (28 atoms, 36 k-points, spin-polarised, 5 steps): 2.0 min on 16 vCPUs (Intel Xeon).", "PBE+U search for the lowest filling of the orbitals, 2 runs (14 atoms, 16 k-points, spin-polarised, light settings): 86 s to 1.8 min each on 4 vCPUs (Intel Xeon).", "PBE+U single point with band energies, 2 runs (28 atoms, 108 k-points, spin-polarised): 81 s (bands at 14 k-points) and 84 s (bands at 65 k-points) on 16 vCPUs (Intel Xeon).", "Together these used 2.2 vCPU-hours."]}}